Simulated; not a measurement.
{"material": "amorphous SiO₂/largely crystalline HfO₂ with an oxide layer of 75% B and 25% Hg", "family": "dipole layers between amorphous silica and largely crystalline hafnia", "design": {"dopant": "Hg", "codopant": "B", "share": 75}, "added_cations_1e14_per_cm2": {"B": 5.44, "Hg": 1.81}, "method": "Learned potentials made this structure. NEP89 quenched the two films, and PET-MAD relaxed them, and then, with every mass set to 25 u, melted the middle of the stack at 5000 K, held it at 3200 K for 4.5 ps, cooled it to 1400 K in 9 ps and then to 100 K, and relaxed it. r²SCAN at 500 eV (PAW, Γ point, dipole correction) then relaxed it for up to 12 steps, towards 0.12 eV/Å. Atoms tagged 0 stayed where the potentials put them, and those tagged 2 moved as one body. The undoped stacks' and crystalline oxides' values were calculated beforehand in the DFT code, with the same PAW files. A threshold shift is the vacuum step of a blank, which is the same stack with a layer of HfO₂, less this stack's.", "check_against_measurements": "This method missed its check: for six elements, differences between mean shifts were 0.32 V off, where 0.25 was allowed and predicting no change gives 0.44. That supports a large change's direction, and not its size. The other quantities are unchecked. No measured shift was compared for B. No measured shift was compared for Hg.", "limits": "There is no silicon channel, gate metal or fixed charge, and the layer was put at the interface by hand. The potentials have no explicit long-range electrostatics. PET-MAD's energies favour large dipoles more than r²SCAN's do, so it probably exaggerates differences between layers. The slab's free faces can set its gap. The melt's height is fixed by an assumed volume for each oxide, which the added thickness mostly repeats.", "note": "This is one small glass. Its step scatters from glass to glass by 0.6 to 1.2 V, depending on the layer, so only the mean of many is a prediction. A state's shares are as the DFT code divides it among the atoms, and another division would give other shares.", "zero_of_the_shifts": "The blank only adds HfO₂ to HfO₂, which should shift nothing, yet its vacuum step lies 0.26 ± 0.05 V from that of the stack with no layer, for an unknown cause. So the zero of these shifts is unsure by about that much, and those from the blank were mostly more negative than the measured ones.", "threshold_shift_of_all_cells_V": {"mean": -0.563, "standard_error": 0.1, "cells": 96, "mean_from_the_stack_with_no_layer": -0.303}, "r2SCAN": {"vacuum_step_hafnia_less_silica_eV": -1.619, "slab_gap_eV": 3.569, "highest_filled_state_shares": {"Si": 0.0, "O": 0.94, "Hf": 0.06, "B": 0.0, "Hg": 0.0}, "lowest_empty_state_shares": {"Si": 0.04, "O": 0.47, "Hf": 0.08, "B": 0.01, "Hg": 0.42}, "threshold_shift_V": -0.075, "largest_force_left_eV_per_angstrom": 0.078, "dopants": {"B": {"effective_coordination_number": 2.97, "oxygen_bond_angstrom": 1.371, "share_of_its_oxygens_on_Si": 0.31, "share_of_its_oxygens_on_Hf": 0.5}, "Hg": {"effective_coordination_number": 2.11, "oxygen_bond_angstrom": 2.006, "share_of_its_oxygens_on_Si": 0.5, "share_of_its_oxygens_on_Hf": 0.25}}, "Si_O_Si_bridges": 43, "oxygens_on_one_Si": 10, "O_O_bonds": 0}, "structure_from_the_learned_potentials": {"cell_angstrom": [10.5, 10.5, 29.0], "elements": "Si O O O O O Si O O O O O Si Si O Si O O O Si O O O Si O Si Si Si O O Si Si O Si Si Si O O O Si Si O Si O O Si O O O O O Si O Si O O O O Si O Si O Si O O O O O O O O O O O O O O O Hf Hf O O O O O Hf Hf Hf Hf O O O O O O O Hf O Hf Hf O Hf O Hf Hf O O O O O Hf O O O O O O Hf O O O Hf O O Hf Hf O Hf O O Hf O Hf Hf O Hf O O O O O O Hf Hf O O B O B O O B O B O B O Hg O Hg O B O", "tags": "1101111100111111100001001000011101100010000010000010101010100010111001111112221212212121112122112122222122211121121221121211111222122122111222111111111111111111111", "positions_angstrom": [[0.951, 1.996, 11.449], [2.19, 5.252, 13.028], [5.498, 1.942, 7.871], [5.412, 7.347, 11.795], [4.713, 9.955, 14.608], [3.517, 7.498, 10.128], [2.348, 6.666, 9.463], [1.942, 2.637, 16.475], [8.62, 5.064, 6.772], [3.021, 6.167, 8.078], [1.869, 0.655, 11.348], [9.149, 4.258, 11.884], [4.831, 8.267, 10.589], [9.675, 3.532, 13.295], [4.192, 4.912, 11.402], [3.066, 5.894, 14.241], [6.834, 2.543, 11.522], [2.45, 4.68, 5.868], [6.457, 4.384, 8.1], [3.416, 8.642, 6.332], [3.221, 0.674, 7.511], [8.344, 5.799, 9.255], [1.993, 8.897, 7.128], [6.089, 3.212, 7.049], [7.484, 8.975, 16.421], [8.752, 9.887, 7.394], [2.376, 6.126, 6.563], [6.188, 8.374, 7.883], [5.011, 3.895, 6.046], [3.913, 1.554, 10.001], [2.584, 4.678, 11.57], [3.5, 0.604, 11.264], [9.232, 0.253, 6.094], [7.572, 3.8, 12.217], [1.93, 4.255, 16.63], [0.744, 7.982, 7.655], [3.233, 3.182, 7.864], [9.786, 8.64, 7.566], [1.035, 7.584, 9.194], [7.53, 5.58, 7.887], [8.826, 3.444, 6.673], [0.48, 1.343, 7.711], [0.002, 1.269, 6.152], [3.533, 9.895, 5.302], [1.823, 5.492, 10.412], [3.462, 3.5, 6.265], [7.404, 2.807, 6.201], [4.726, 8.61, 7.266], [8.807, 0.345, 8.713], [3.287, 2.171, 5.358], [4.637, 5.818, 13.812], [3.953, 1.818, 8.413], [1.528, 0.222, 17.773], [2.821, 0.724, 5.905], [2.067, 3.174, 11.392], [9.991, 2.781, 5.745], [4.067, 0.882, 12.794], [9.069, 2.975, 8.215], [5.228, 5.807, 12.302], [6.768, 6.92, 7.465], [9.789, 1.638, 8.772], [0.836, 6.633, 6.725], [0.871, 1.466, 16.877], [7.237, 9.408, 7.219], [4.261, 9.708, 10.989], [10.382, 1.917, 10.242], [0.11, 2.274, 12.831], [3.229, 7.18, 5.651], [1.272, 0.677, 5.391], [6.685, 5.138, 12.26], [10.309, 4.416, 14.471], [6.017, 8.466, 9.499], [3.732, 5.271, 19.975], [1.169, 7.653, 17.812], [8.753, 3.994, 18.999], [10.179, 5.323, 23.649], [2.122, 5.329, 23.688], [7.69, 3.581, 21.88], [5.852, 10.317, 16.181], [0.974, 0.074, 23.269], [3.972, 1.727, 19.977], [10.216, 3.573, 21.691], [2.123, 8.822, 23.688], [2.7, 7.456, 14.462], [4.924, 5.335, 23.63], [0.143, 0.262, 19.576], [3.554, 8.828, 22.154], [5.206, 0.104, 19.526], [0.131, 7.302, 19.482], [4.391, 9.899, 17.659], [4.925, 1.834, 23.632], [7.112, 3.25, 17.146], [10.216, 7.075, 21.692], [4.965, 7.08, 21.671], [1.28, 9.084, 19.874], [7.516, 0.289, 14.769], [8.807, 5.331, 22.176], [9.095, 1.653, 20.097], [8.806, 1.831, 22.176], [0.974, 7.076, 23.27], [7.692, 7.083, 21.88], [6.215, 0.083, 23.263], [4.924, 8.832, 23.628], [8.101, 1.872, 18.39], [0.976, 3.574, 23.271], [2.436, 0.075, 21.87], [4.964, 3.578, 21.675], [6.49, 2.062, 19.654], [8.935, 6.878, 18.48], [1.194, 1.874, 20.039], [6.216, 3.582, 23.263], [9.945, 8.691, 14.496], [6.773, 0.237, 18.118], [7.364, 5.333, 23.693], [8.669, 5.234, 16.097], [2.438, 3.578, 21.873], [10.179, 8.831, 23.648], [9.111, 9.991, 15.645], [6.502, 7.071, 17.913], [2.126, 1.824, 23.688], [6.277, 5.18, 19.53], [6.216, 7.082, 23.26], [6.376, 8.801, 19.82], [0.4, 4.798, 16.69], [5.289, 7.04, 19.522], [7.715, 5.34, 17.887], [3.864, 8.889, 19.971], [3.556, 1.827, 22.156], [7.367, 1.834, 23.698], [7.688, 0.084, 21.882], [5.078, 3.437, 19.57], [7.364, 8.834, 23.694], [3.554, 5.33, 22.156], [7.833, 8.71, 18.429], [2.436, 7.078, 21.869], [8.806, 8.833, 22.174], [9.19, 8.909, 20.017], [9.155, 7.991, 12.41], [4.822, 3.497, 17.577], [4.963, 0.081, 21.675], [10.184, 1.825, 23.644], [10.214, 0.071, 21.689], [2.57, 8.934, 18.309], [0.141, 3.509, 19.618], [8.106, 3.225, 13.722], [1.024, 8.042, 12.874], [5.786, 2.851, 16.874], [0.617, 5.413, 19.85], [3.813, 10.314, 13.689], [2.624, 9.645, 13.509], [2.452, 4.635, 18.128], [3.151, 5.618, 18.751], [0.064, 0.892, 15.62], [2.106, 8.389, 13.644], [9.226, 10.361, 17.835], [10.199, 8.213, 13.228], [10.276, 2.216, 17.87], [8.872, 6.927, 10.77], [2.844, 5.01, 15.556], [6.935, 1.144, 13.028], [3.598, 6.841, 18.288], [9.892, 4.836, 15.745], [5.55, 1.769, 16.104]]}, "structure_after_r2SCAN": {"cell_angstrom": [10.5, 10.5, 29.0], "elements": "Si O O O O O Si O O O O O Si Si O Si O O O Si O O O Si O Si Si Si O O Si Si O Si Si Si O O O Si Si O Si O O Si O O O O O Si O Si O O O O Si O Si O Si O O O O O O O O O O O O O O O Hf Hf O O O O O Hf Hf Hf Hf O O O O O O O Hf O Hf Hf O Hf O Hf Hf O O O O O Hf O O O O O O Hf O O O Hf O O Hf Hf O Hf O O Hf O Hf Hf O Hf O O O O O O Hf Hf O O B O B O O B O B O B O Hg O Hg O B O", "tags": "1101111100111111100001001000011101100010000010000010101010100010111001111112221212212121112122112122222122211121121221121211111222122122111222111111111111111111111", "positions_angstrom": [[1.007, 1.975, 11.409], [2.292, 5.136, 12.994], [5.498, 1.942, 7.871], [5.458, 7.291, 11.749], [4.795, 9.932, 14.574], [3.521, 7.529, 10.121], [2.36, 6.679, 9.464], [2.087, 2.532, 16.423], [8.62, 5.064, 6.772], [3.021, 6.167, 8.078], [1.894, 0.612, 11.325], [9.269, 4.29, 11.857], [4.857, 8.252, 10.587], [9.798, 3.567, 13.267], [4.265, 4.868, 11.32], [3.17, 5.794, 14.191], [7.017, 2.497, 11.491], [2.45, 4.68, 5.868], [6.457, 4.384, 8.1], [3.416, 8.642, 6.332], [3.221, 0.674, 7.511], [8.329, 5.79, 9.262], [1.993, 8.897, 7.128], [6.089, 3.212, 7.049], [7.612, 8.89, 16.38], [8.752, 9.887, 7.394], [2.376, 6.126, 6.563], [6.188, 8.374, 7.883], [5.011, 3.895, 6.046], [3.945, 1.511, 9.995], [2.658, 4.63, 11.506], [3.53, 0.575, 11.272], [9.232, 0.253, 6.094], [7.704, 3.787, 12.175], [2.077, 4.148, 16.59], [0.744, 7.982, 7.655], [3.233, 3.182, 7.864], [9.786, 8.64, 7.566], [1.038, 7.583, 9.193], [7.53, 5.58, 7.887], [8.826, 3.444, 6.673], [0.48, 1.343, 7.711], [0.002, 1.269, 6.152], [3.533, 9.895, 5.302], [1.863, 5.494, 10.411], [3.462, 3.5, 6.265], [7.404, 2.807, 6.201], [4.726, 8.61, 7.266], [8.807, 0.345, 8.713], [3.287, 2.171, 5.358], [4.735, 5.722, 13.75], [3.953, 1.818, 8.413], [1.661, 0.121, 17.713], [2.821, 0.724, 5.905], [2.134, 3.135, 11.275], [9.991, 2.781, 5.745], [4.062, 0.881, 12.805], [9.069, 2.975, 8.215], [5.306, 5.744, 12.234], [6.768, 6.92, 7.465], [9.789, 1.638, 8.772], [0.836, 6.633, 6.725], [1.004, 1.368, 16.828], [7.237, 9.408, 7.219], [4.327, 9.689, 11.04], [10.395, 1.893, 10.242], [0.218, 2.299, 12.809], [3.229, 7.18, 5.651], [1.272, 0.677, 5.391], [6.771, 5.092, 12.178], [10.442, 4.435, 14.443], [6.034, 8.472, 9.494], [3.882, 5.17, 19.935], [1.298, 7.565, 17.767], [8.918, 3.91, 18.982], [10.348, 5.223, 23.612], [2.291, 5.228, 23.651], [7.859, 3.48, 21.843], [5.976, 10.223, 16.135], [1.143, -0.027, 23.232], [4.139, 1.631, 19.937], [10.385, 3.472, 21.654], [2.292, 8.722, 23.651], [2.8, 7.357, 14.397], [5.092, 5.234, 23.593], [0.298, 0.154, 19.542], [3.723, 8.727, 22.116], [5.352, 0.006, 19.486], [0.285, 7.203, 19.444], [4.535, 9.796, 17.615], [5.094, 1.734, 23.594], [7.314, 3.154, 17.089], [10.385, 6.974, 21.655], [5.134, 6.979, 21.634], [1.447, 8.976, 19.837], [7.652, 0.18, 14.692], [8.976, 5.23, 22.139], [9.256, 1.554, 20.054], [8.975, 1.73, 22.138], [1.143, 6.975, 23.233], [7.861, 6.982, 21.843], [6.384, -0.018, 23.226], [5.092, 8.732, 23.59], [8.259, 1.775, 18.352], [1.144, 3.474, 23.233], [2.605, -0.026, 21.833], [5.133, 3.478, 21.638], [6.652, 1.991, 19.608], [9.073, 6.78, 18.478], [1.35, 1.766, 19.989], [6.385, 3.481, 23.226], [10.091, 8.603, 14.463], [6.911, 0.148, 18.076], [7.532, 5.232, 23.656], [8.825, 5.209, 16.094], [2.607, 3.478, 21.836], [10.348, 8.731, 23.61], [9.239, 9.898, 15.598], [6.646, 6.983, 17.89], [2.294, 1.724, 23.651], [6.43, 5.092, 19.519], [6.385, 6.982, 23.223], [6.534, 8.716, 19.794], [0.549, 4.686, 16.674], [5.432, 6.96, 19.489], [7.862, 5.245, 17.882], [4.025, 8.787, 19.924], [3.724, 1.727, 22.119], [7.535, 1.734, 23.661], [7.857, -0.016, 21.844], [5.237, 3.343, 19.532], [7.532, 8.733, 23.657], [3.723, 5.229, 22.118], [7.974, 8.622, 18.401], [2.604, 6.977, 21.831], [8.975, 8.733, 22.137], [9.349, 8.823, 19.975], [9.249, 8.008, 12.363], [5.029, 3.442, 17.528], [5.132, -0.02, 21.637], [10.352, 1.724, 23.607], [10.383, -0.029, 21.652], [2.71, 8.835, 18.263], [0.308, 3.412, 19.584], [8.231, 3.245, 13.69], [1.129, 7.96, 12.811], [5.981, 2.769, 16.829], [0.79, 5.321, 19.811], [3.868, 10.283, 13.677], [2.693, 9.574, 13.504], [2.616, 4.513, 18.086], [3.298, 5.507, 18.713], [0.183, 0.804, 15.573], [2.203, 8.303, 13.596], [9.364, 10.263, 17.792], [10.313, 8.16, 13.174], [10.423, 2.123, 17.827], [8.915, 6.935, 10.742], [2.976, 4.924, 15.517], [7.146, 1.109, 12.987], [3.732, 6.734, 18.254], [10.039, 4.8, 15.736], [5.731, 1.68, 16.072]]}, "run_times": ["melt and quench of 2 cells with the learned potential PET-MAD, 64 runs (163 atoms): 2,008 to 6,392 s each on 4 vCPUs (AMD EPYC, Intel Xeon).", "r²SCAN relaxation, 120 runs (163 atoms): 135 to 1,587 s each on 16 vCPUs (AMD EPYC, Intel Xeon).", "HSE06 single point, 3 runs (163 atoms): 745 to 1,022 s each on 16 vCPUs (Intel Xeon)."]}